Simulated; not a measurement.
{"formula": "CrAsS", "space_group": "P2_13", "property": "magnetic ordering temperature, exchange couplings and magnons", "method": {"name": "r²SCAN linear response, with a classical Monte Carlo", "program": "The DFT code and UppASD 6.0.2"}, "notes": ["The spins are turned slightly, with all the electrons free to relax, and the energy is mapped on E = −Σ J e·e over pairs of unit vectors, so a positive J favours parallel spins.", "The magnons are from linear spin-wave theory without anisotropy.", "The Curie–Weiss temperature is much rougher than an ordering temperature, and can have the wrong sign where couplings compete.", "A coupling's neighbours are the number of such pairs that an atom of its first site has, on average.", "With the same couplings, quantum spins S would have mean-field and Curie–Weiss temperatures (S + 1)/S times as large as these classical ones.", "The remaining notes are on the crystal's structure and ground state.", "r²SCAN can choose the wrong magnetic order, or give one to a crystal that really has none."], "caution": "The crystal's structure or ground state is in some doubt; see the notes after the results.", "values": {"curie_temperature_K": 427, "mean_field_temperature_K": 541, "curie_weiss_temperature_K": 541, "model_keeps_the_order": true, "magnon_bandwidth_meV": 126, "spin_wave_stiffness_meV_Å2": 283, "exchange_stiffness_pJ_per_m": 6.5, "mean_spins_with_what_they_induce_μB": {"Cr": 3.0}, "chief_couplings": [{"pair": "Cr–Cr", "distance_Å": 4.14, "neighbours": 6, "J_meV": 8.7}, {"pair": "Cr–Cr", "distance_Å": 4.28, "neighbours": 6, "J_meV": 14.2}, {"pair": "Cr–Cr", "distance_Å": 5.95, "neighbours": 6, "J_meV": 0.8}, {"pair": "Cr–Cr", "distance_Å": 7.4, "neighbours": 6, "J_meV": -0.6}]}, "structure": {"cell": {"a": 5.951}, "sites": [["Cr", "4a", 0.2578, 0.2578, 0.2578], ["As", "4a", 0.6357, 0.6357, 0.6357], ["S", "4a", 0.8582, 0.8582, 0.8582]], "relaxed_in": "r²SCAN", "starting_structure": "a guess, made by putting other elements into a known structure and scaling its cell"}, "ground_state": {"method": "r²SCAN", "program": "dft", "energy_above_hull_meV_per_atom": 70, "magnetic_order": "ferromagnetic"}, "notes_on_the_results": {"notes": ["In this calculation it is an insulator.", "All of one atom's couplings add up to: Cr +140 meV. The model fades them out between 7 and 14 Å, and each sum is of the faded ones, though the chief couplings are given whole.", "In the model this order is stable against every small turn, so no spiral, canting or other order lies lower.", "The response is on a k-mesh of 125 points, with a smearing of 0.05 eV.", "For Cr, Mn, Fe and Ni, r²SCAN's couplings are usually too strong (judging by Alaei et al., arXiv:2504.15764). Classical spins order too low, which partly hides that in the temperature.", "The remaining notes are on the crystal's structure and ground state.", "Without a U, the gap in r²SCAN of a compound with moments on an open d shell can be several times too narrow."]}, "run_times": {"this_property": ["r²SCAN single point (12 atoms, 5×5×5 k-mesh, spin-polarised, light settings): 12 s on 4 vCPUs (AMD EPYC).", "r²SCAN single point with exchange couplings (12 atoms, 5×5×5 k-mesh, spin-polarised): 6.2 min on 16 vCPUs (Intel Xeon).", "UppASD, classical Heisenberg Monte Carlo temperature scan with the model's ground state and spin waves (4 spins and 436 couplings per cell, supercells of some thousands of spins): 2.3 min on 2 vCPUs (AMD EPYC).", "Together these used 1.7 vCPU-hours."]}}